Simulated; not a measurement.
{"formula": "EuRh2", "space_group": "Fd-3m", "property": "Bader charges", "method": {"name": "r²SCAN, with Bader's analysis of the density", "program": "our DFT code", "known_error": "In our tests on over 100 crystals, our DFT code's and VASP's mean charges of an element differed by 0.01 e in the median, and by about 0.3 e at most, in perchlorates, where our DFT code's match a calculation with all the electrons."}, "notes": ["A Bader charge is not an oxidation state: in a salt it's usually smaller, and in an alloy it also counts how the atoms share the space.", "Our own script averages the atoms' charges, and gives any maximum of the density on a bond between two like atoms of a non-metal or metalloid to those atoms.", "Electrons between the atoms, as in an electride, count as an atom's unless the density has a maximum there.", "The remaining notes are on the crystal's structure and ground state.", "r²SCAN puts Eu's filled 4f levels too high, which narrows the gap of a compound of divalent Eu or closes it, and its volume can be 5% too small. It also binds trivalent Eu too weakly, by about 0.6 eV for each Eu atom beyond its usual error, in our test against measurement.", "r²SCAN can give a metal moments that are too large, or that the real one lacks, and can choose the wrong order."], "values": {"mean_charges_e": {"Eu": 1.28, "Rh": -0.64}, "mean_basin_volumes_Å3": {"Eu": 17.3, "Rh": 18.7}}, "structure": {"origin_choice": 2, "cell": {"a": 7.591}, "sites": [["Eu", "8a", 0.125, 0.125, 0.125], ["Rh", "16d", 0.5, 0.5, 0.5]], "relaxed_in": "r²SCAN", "starting_structure": "a measured one from the Crystallography Open Database"}, "ground_state": {"method": "r²SCAN", "program": "our DFT code", "energy_above_hull_meV_per_atom": 0, "magnetic_order": "ferromagnetic"}, "run_times": {"this_property": ["Our DFT code, r²SCAN single point with Bader charges (6 atoms, 1,024 k-points, spin-polarised): 37 s on 4 vCPUs (AMD EPYC)."]}}